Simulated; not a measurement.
{"material": "amorphous SiO₂/largely crystalline HfO₂ with an oxide layer of 50% Bi and 50% Ge", "family": "dipole layers between amorphous silica and largely crystalline hafnia", "design": {"dopant": "Ge", "codopant": "Bi", "share": 50}, "added_cations_1e14_per_cm2": {"Bi": 3.63, "Ge": 3.63}, "method": "Learned potentials made this structure. NEP89 quenched the two films, and PET-MAD relaxed them, and then, with every mass set to 25 u, melted the middle of the stack at 5000 K, held it at 3200 K for 4.5 ps, cooled it to 1400 K in 9 ps and then to 100 K, and relaxed it. r²SCAN at 500 eV (PAW, Γ point, dipole correction) then relaxed it for up to 12 steps, towards 0.12 eV/Å. Atoms tagged 0 stayed where the potentials put them, and those tagged 2 moved as one body. The undoped stacks' and crystalline oxides' values were calculated beforehand in the DFT code, with the same PAW files. A threshold shift is the vacuum step of a blank, which is the same stack with a layer of HfO₂, less this stack's.", "check_against_measurements": "This method missed its check: for six elements, differences between mean shifts were 0.32 V off, where 0.25 was allowed and predicting no change gives 0.44. That supports a large change's direction, and not its size. The other quantities are unchecked. No measured shift was compared for Bi. No measured shift was compared for Ge.", "limits": "There is no silicon channel, gate metal or fixed charge, and the layer was put at the interface by hand. The potentials have no explicit long-range electrostatics. PET-MAD's energies favour large dipoles more than r²SCAN's do, so it probably exaggerates differences between layers. The slab's free faces can set its gap. The melt's height is fixed by an assumed volume for each oxide, which the added thickness mostly repeats.", "note": "This is one small glass. Its step scatters from glass to glass by 0.6 to 1.2 V, depending on the layer, so only the mean of many is a prediction. A state's shares are as the DFT code divides it among the atoms, and another division would give other shares.", "zero_of_the_shifts": "The blank only adds HfO₂ to HfO₂, which should shift nothing, yet its vacuum step lies 0.26 ± 0.05 V from that of the stack with no layer, for an unknown cause. So the zero of these shifts is unsure by about that much, and those from the blank were mostly more negative than the measured ones.", "threshold_shift_of_all_cells_V": {"mean": -0.493, "standard_error": 0.067, "cells": 128, "mean_from_the_stack_with_no_layer": -0.228}, "r2SCAN": {"vacuum_step_hafnia_less_silica_eV": -1.051, "slab_gap_eV": 3.329, "highest_filled_state_shares": {"Si": 0.0, "O": 0.82, "Hf": 0.05, "Bi": 0.12, "Ge": 0.01}, "lowest_empty_state_shares": {"Si": 0.02, "O": 0.54, "Hf": 0.05, "Bi": 0.09, "Ge": 0.31}, "threshold_shift_V": -0.575, "largest_force_left_eV_per_angstrom": 0.071, "dopants": {"Bi": {"effective_coordination_number": 4.23, "oxygen_bond_angstrom": 2.245, "share_of_its_oxygens_on_Si": 0.38, "share_of_its_oxygens_on_Hf": 0.5}, "Ge": {"effective_coordination_number": 3.92, "oxygen_bond_angstrom": 1.762, "share_of_its_oxygens_on_Si": 0.38, "share_of_its_oxygens_on_Hf": 0.31}}, "Si_O_Si_bridges": 43, "oxygens_on_one_Si": 11, "O_O_bonds": 0}, "structure_from_the_learned_potentials": {"cell_angstrom": [10.5, 10.5, 29.0], "elements": "Si Si O O Si O O Si O Si Si Si O O O O Si Si O O O O Si O O O O O Si O Si O O O O O Si O Si O Si O O O O O O O O O Si O Si Si Si Si O Si O O O O O Si Si O O O O O O Si O O O O O O Hf O O O O O Hf O O Hf O Hf O O Hf O O O Hf Hf O Hf Hf O O Hf O O O O Hf Hf O Hf Hf Hf O O O O Hf O O O O O O O Hf O Hf Hf O O Hf O O O O Hf Hf Hf O Hf O O O O Bi Bi O O Bi O O O Ge O O Ge Bi O Ge Ge O O O O", "tags": "1001111011100101110100101010010110101001110001111110100011100001001110101122122121122222211111211212222112122221212111122211111121222121212111221111111111111111111111", "positions_angstrom": [[5.332, 4.24, 13.863], [10.06, 7.42, 6.119], [2.42, 7.739, 7.257], [3.64, 8.119, 9.593], [2.275, 1.118, 11.878], [0.467, 3.444, 9.195], [6.291, 5.414, 10.042], [6.4, 3.985, 6.665], [5.478, 10.309, 10.338], [0.067, 3.961, 15.485], [8.881, 0.978, 11.744], [7.18, 6.887, 5.813], [9.618, 8.591, 7.171], [3.908, 4.475, 14.569], [2.889, 2.609, 8.182], [0.763, 9.533, 9.766], [9.969, 3.5, 10.442], [7.674, 4.929, 9.338], [6.654, 5.325, 5.723], [8.414, 6.059, 12.367], [2.307, 5.9, 5.462], [6.117, 7.909, 5.082], [4.942, 5.098, 10.854], [0.992, 3.598, 6.656], [1.913, 8.042, 11.633], [8.722, 7.001, 5.253], [10.441, 4.923, 11.212], [6.251, 1.048, 8.229], [8.091, 9.01, 7.536], [4.079, 4.167, 9.861], [3.432, 8.661, 8.108], [3.832, 0.813, 12.241], [1.975, 2.55, 12.534], [0.709, 1.144, 8.103], [8.39, 3.706, 10.138], [4.889, 4.062, 7.235], [9.405, 6.327, 11.128], [2.571, 5.163, 7.936], [4.986, 8.916, 5.707], [1.377, 10.324, 12.328], [1.615, 0.201, 9.072], [2.195, 1.145, 10.253], [0.806, 8.001, 5.215], [0.138, 6.085, 6.88], [6.625, 2.439, 6.084], [5.23, 4.309, 12.239], [7.734, 1.075, 10.585], [10.114, 7.724, 11.281], [9.963, 2.188, 11.385], [8.711, 6.161, 9.636], [3.424, 7.843, 11.164], [2.778, 10.134, 8.1], [0.51, 9.15, 11.348], [1.266, 2.675, 7.99], [3.678, 4.028, 8.302], [6.469, 0.862, 6.604], [4.42, 8.731, 12.087], [4.966, 10.242, 11.875], [8.289, 1.485, 13.218], [7.447, 4.266, 7.865], [7.717, 10.283, 6.548], [4.834, 8.659, 7.313], [3.55, 8.438, 5.02], [6.814, 0.246, 9.546], [1.484, 5.181, 6.71], [7.299, 7.582, 7.298], [0.308, 4.363, 13.9], [7.726, 9.495, 9.03], [9.979, 7.864, 15.235], [5.354, 0.035, 5.68], [6.288, 0.558, 15.575], [2.321, 7.546, 5.643], [2.075, 7.662, 16.501], [7.886, 0.725, 20.312], [3.793, 4.236, 23.928], [6.239, 7.73, 23.976], [0.306, 9.105, 18.898], [6.558, 5.978, 22.164], [7.675, 0.73, 22.444], [1.286, 4.505, 16.439], [3.838, 5.975, 21.968], [10.48, 0.79, 20.23], [9.083, 4.606, 15.644], [9.092, 9.478, 21.967], [7.676, 4.229, 22.45], [9.046, 7.73, 23.925], [3.792, 0.731, 23.919], [2.427, 7.727, 22.446], [6.234, 0.726, 23.969], [1.382, 0.536, 18.756], [5.374, 7.691, 20.173], [10.338, 3.937, 19.55], [9.238, 5.768, 19.86], [7.923, 4.157, 20.352], [9.04, 0.732, 23.92], [2.764, 7.633, 20.226], [6.776, 7.703, 18.587], [10.34, 5.978, 23.553], [2.918, 5.87, 18.088], [2.427, 4.229, 22.45], [5.092, 9.476, 23.548], [6.557, 2.48, 22.162], [1.312, 9.479, 22.166], [3.066, 5.96, 15.854], [1.126, 10.414, 16.426], [6.238, 4.225, 23.98], [6.446, 5.412, 14.369], [9.086, 2.483, 21.968], [5.089, 5.977, 23.556], [2.424, 0.73, 22.448], [3.837, 2.486, 21.969], [6.557, 4.222, 18.695], [7.678, 7.728, 22.449], [3.988, 2.483, 19.76], [1.308, 5.978, 22.159], [2.802, 9.574, 18.426], [6.185, 0.048, 12.851], [7.285, 8.248, 14.1], [9.1, 2.311, 19.76], [9.044, 4.236, 23.926], [3.84, 9.476, 21.963], [1.307, 2.479, 22.158], [2.705, 0.739, 20.345], [8.232, 7.705, 20.244], [2.672, 4.346, 20.246], [2.257, 2.444, 18.449], [1.729, 7.791, 18.472], [5.21, 4.233, 20.206], [10.339, 9.478, 23.555], [1.516, 4.363, 18.574], [0.989, 7.726, 23.976], [0.983, 0.73, 23.977], [5.089, 2.479, 23.554], [5.13, 2.855, 18.089], [0.987, 4.226, 23.976], [10.025, 1.336, 17.946], [3.796, 7.729, 23.918], [4.252, 9.506, 19.824], [10.338, 2.479, 23.552], [4.196, 6.005, 19.848], [4.655, 7.132, 15.473], [9.139, 9.647, 19.874], [6.563, 9.477, 22.156], [9.086, 5.98, 21.967], [7.33, 7.616, 16.444], [7.97, 5.846, 18.406], [8.48, 4.322, 13.576], [6.451, 0.75, 17.812], [0.434, 6.274, 18.913], [9.563, 10.034, 11.748], [1.383, 8.621, 14.767], [3.992, 6.316, 11.345], [7.8, 2.671, 18.252], [8.007, 9.392, 18.266], [6.723, 1.174, 14.054], [5.43, 9.183, 18.171], [5.147, 0.808, 19.772], [6.3, 7.106, 15.03], [1.984, 4.667, 12.678], [8.856, 10.387, 15.561], [8.462, 8.664, 15.407], [10.176, 0.853, 16.264], [10.438, 2.335, 15.398], [5.517, 5.982, 18.243], [6.155, 2.884, 14.14], [2.047, 6.464, 14.267]]}, "structure_after_r2SCAN": {"cell_angstrom": [10.5, 10.5, 29.0], "elements": "Si Si O O Si O O Si O Si Si Si O O O O Si Si O O O O Si O O O O O Si O Si O O O O O Si O Si O Si O O O O O O O O O Si O Si Si Si Si O Si O O O O O Si Si O O O O O O Si O O O O O O Hf O O O O O Hf O O Hf O Hf O O Hf O O O Hf Hf O Hf Hf O O Hf O O O O Hf Hf O Hf Hf Hf O O O O Hf O O O O O O O Hf O Hf Hf O O Hf O O O O Hf Hf Hf O Hf O O O O Bi Bi O O Bi O O O Ge O O Ge Bi O Ge Ge O O O O", "tags": "1001111011100101110100101010010110101001110001111110100011100001001110101122122121122222211111211212222112122221212111122211111121222121212111221111111111111111111111", "positions_angstrom": [[5.449, 3.913, 13.785], [10.06, 7.42, 6.119], [2.42, 7.739, 7.257], [3.669, 8.041, 9.558], [2.309, 0.913, 11.917], [0.476, 3.44, 9.194], [6.307, 5.355, 10.05], [6.4, 3.985, 6.665], [5.482, 10.208, 10.29], [0.213, 3.414, 15.43], [8.937, 0.859, 11.68], [7.18, 6.887, 5.813], [9.618, 8.591, 7.171], [4.062, 3.994, 14.568], [2.889, 2.609, 8.182], [0.83, 9.401, 9.714], [9.956, 3.437, 10.422], [7.688, 4.886, 9.35], [6.654, 5.325, 5.723], [8.445, 5.88, 12.459], [2.307, 5.9, 5.462], [6.117, 7.909, 5.082], [4.975, 4.987, 10.855], [0.992, 3.598, 6.656], [1.921, 7.833, 11.553], [8.722, 7.001, 5.253], [10.428, 4.815, 11.245], [6.251, 1.048, 8.229], [8.091, 9.01, 7.536], [4.095, 4.095, 9.848], [3.432, 8.661, 8.108], [3.889, 0.655, 12.208], [1.997, 2.271, 12.691], [0.709, 1.144, 8.103], [8.386, 3.628, 10.104], [4.889, 4.062, 7.235], [9.398, 6.219, 11.215], [2.571, 5.163, 7.936], [4.986, 8.916, 5.707], [1.441, 10.087, 12.324], [1.593, 0.16, 9.07], [2.146, 1.063, 10.298], [0.806, 8.001, 5.215], [0.138, 6.085, 6.88], [6.625, 2.439, 6.084], [5.252, 4.126, 12.187], [7.717, 1.034, 10.6], [10.109, 7.613, 11.373], [9.973, 2.118, 11.35], [8.723, 6.099, 9.703], [3.443, 7.698, 11.113], [2.778, 10.134, 8.1], [0.553, 8.996, 11.297], [1.266, 2.675, 7.99], [3.678, 4.028, 8.302], [6.469, 0.862, 6.604], [4.418, 8.591, 12.044], [5.008, 10.076, 11.834], [8.436, 1.209, 13.217], [7.447, 4.266, 7.865], [7.717, 10.283, 6.548], [4.834, 8.659, 7.313], [3.55, 8.438, 5.02], [6.809, 0.219, 9.538], [1.484, 5.181, 6.71], [7.299, 7.582, 7.298], [0.389, 4.0, 13.892], [7.747, 9.491, 9.025], [10.105, 7.432, 14.921], [5.354, 0.035, 5.68], [6.434, 0.331, 15.528], [2.321, 7.546, 5.643], [2.104, 7.03, 16.428], [8.286, 0.005, 20.228], [4.216, 3.507, 23.852], [6.661, 7.001, 23.9], [0.677, 8.445, 18.805], [6.981, 5.249, 22.088], [8.098, 0.001, 22.368], [1.456, 3.922, 16.386], [4.26, 5.246, 21.892], [10.864, 0.083, 20.136], [9.198, 3.969, 15.651], [9.515, 8.749, 21.891], [8.098, 3.5, 22.374], [9.469, 7.001, 23.849], [4.215, 0.002, 23.843], [2.849, 6.998, 22.37], [6.656, -0.004, 23.893], [1.752, -0.144, 18.665], [5.773, 6.963, 20.104], [10.716, 3.235, 19.475], [9.608, 5.056, 19.796], [8.303, 3.437, 20.267], [9.462, 0.003, 23.844], [3.169, 6.938, 20.152], [7.156, 6.996, 18.513], [10.763, 5.249, 23.477], [3.245, 5.217, 17.971], [2.85, 3.5, 22.374], [5.514, 8.747, 23.471], [6.98, 1.751, 22.086], [1.735, 8.75, 22.09], [3.216, 5.409, 15.796], [1.354, 9.816, 16.287], [6.66, 3.496, 23.903], [6.552, 5.062, 14.322], [9.508, 1.754, 21.892], [5.512, 5.248, 23.479], [2.846, 0.001, 22.372], [4.259, 1.757, 21.893], [6.941, 3.533, 18.611], [8.101, 6.999, 22.373], [4.36, 1.773, 19.684], [1.73, 5.248, 22.083], [3.164, 8.873, 18.315], [6.264, -0.205, 12.785], [7.262, 8.011, 14.182], [9.484, 1.602, 19.68], [9.467, 3.507, 23.849], [4.262, 8.747, 21.887], [1.729, 1.75, 22.082], [3.083, 0.028, 20.252], [8.616, 6.98, 20.191], [3.06, 3.649, 20.148], [2.65, 1.764, 18.36], [2.066, 7.112, 18.426], [5.596, 3.524, 20.114], [10.762, 8.748, 23.479], [1.871, 3.668, 18.497], [1.411, 6.997, 23.899], [1.405, 0.001, 23.901], [5.511, 1.749, 23.478], [5.518, 2.116, 18.012], [1.41, 3.497, 23.9], [10.432, 0.768, 17.884], [4.218, 7.0, 23.842], [4.631, 8.783, 19.721], [10.76, 1.75, 23.476], [4.576, 5.304, 19.76], [4.751, 6.687, 15.499], [9.509, 8.917, 19.798], [6.985, 8.748, 22.08], [9.508, 5.251, 21.891], [7.614, 6.946, 16.347], [8.349, 5.146, 18.33], [8.611, 4.019, 13.553], [6.784, 0.156, 17.705], [0.821, 5.586, 18.937], [9.639, 9.95, 11.579], [1.581, 8.128, 14.69], [4.028, 6.192, 11.34], [8.165, 1.959, 18.164], [8.428, 8.611, 18.176], [6.857, 0.877, 13.992], [5.799, 8.458, 18.092], [5.524, 0.101, 19.695], [6.394, 6.717, 15.034], [2.004, 4.386, 12.586], [9.0, 9.909, 15.636], [8.622, 8.189, 15.361], [10.432, 0.319, 16.192], [10.678, 1.787, 15.299], [5.869, 5.266, 18.146], [6.318, 2.58, 13.947], [2.224, 5.95, 14.162]]}, "run_times": ["melt and quench of 2 cells with the learned potential PET-MAD, 64 runs (166 atoms): 2,166 to 7,622 s each on 4 vCPUs (AMD EPYC, Intel Xeon).", "r²SCAN relaxation, 128 runs (166 atoms): 136 to 1,329 s each on 16 vCPUs (AMD EPYC, Intel Xeon).", "HSE06 single point, 4 runs (166 atoms): 404 to 640 s each on 16 vCPUs (AMD EPYC, Intel Xeon)."]}